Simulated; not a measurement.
{"formula": "La2Ir3CuGa4", "space_group": "P-4m2", "property": "relaxed structure and formation energy", "method": {"name": "r²SCAN", "program": "dft", "known_error": "On alloys and other crystals with few anions or none in our tests, it missed measured formation enthalpies by 0.05 eV per atom and volumes by 1.5% on average. Its competing phases and elements may have used any of our builds. Put on one zero, their energies agreed within 0.13 meV per atom in nine of ten, but about one magnetic run in fifty ended in another state."}, "notes": ["A learned potential took the relaxation's first steps, and DFT finished it. No distortion of lower symmetry was looked for, except any that an order of spins or orbitals brings, so the crystal may be unstable against one.", "The values with spin–orbit coupling rest on a further run, with no atom moved. All the others leave it out.", "The hull is built from a list of measured and predicted phases of these elements, in the same method. Most of those were relaxed by a learned potential and then loosely by DFT, which in a few left the potential's cell as it was.", "In our tests the cohesive energies of 22 transition metals missed by 0.4 eV per atom on average, and a compound carries its elements' errors in proportion.", "The states at the Fermi level are averaged over about 0.1 eV.", "A label such as Ir1 counts that element's sites, in the structure's order.", "The formation energy is relative to double hcp La, fcc Ir, fcc Cu and α-Ga.", "Our list of phases has no other structure of this formula, so none was compared."], "structure": {"cell": {"a": 4.272, "c": 10.334}, "sites": [["La", "2g", 0, 0.5, 0.2491], ["Ir", "1a", 0, 0, 0], ["Ir", "2g", 0, 0.5, 0.6331], ["Cu", "1b", 0.5, 0.5, 0], ["Ga", "1c", 0.5, 0.5, 0.5], ["Ga", "1d", 0, 0, 0.5], ["Ga", "2g", 0, 0.5, 0.8769]], "relaxed_in": "r²SCAN", "before_relaxation": {"source": "a calculated one from the Alexandria database", "space_group": "P-4m2", "cell": {"a": 4.289, "c": 10.469}, "sites": [["La", "2g", 0, 0.5, 0.249], ["Ir", "1a", 0, 0, 0], ["Ir", "2g", 0, 0.5, 0.634], ["Cu", "1b", 0.5, 0.5, 0], ["Ga", "1c", 0.5, 0.5, 0.5], ["Ga", "1d", 0, 0, 0.5], ["Ga", "2g", 0, 0.5, 0.8758]]}}, "values": {"formation_energy_eV_per_atom": -0.705, "energy_above_hull_meV_per_atom": 46, "cohesive_energy_eV_per_atom": 5.15, "band_gap_eV": 0.0, "states_at_fermi_level_per_eV_per_atom": 0.67, "unenhanced_sommerfeld_coefficient_mJ_per_K2_per_mol_of_atoms": 1.58, "density_g_per_cm3": 10.54, "volume_Å3_per_atom": 18.86, "magnetic_order": "none", "formation_energy_with_spin_orbit_eV_per_atom": -0.697, "band_gap_with_spin_orbit_eV": 0.0, "states_at_fermi_level_with_spin_orbit_per_eV_per_atom": 0.66, "dimensions_of_bonding": 3, "is_polar": false, "nearest_neighbours_Å": {"Cu–Ga": 2.49, "Ir–Ga": 2.49, "La–Ir": 3.26}, "neighbours": {"La": "6 Ir (4 at 3.26 and 2 at 3.34 Å), 8 Ga (4 at 3.29 and 4 at 3.36 Å) and 2 Cu at 3.34 Å", "Ir1": "4 Ga at 2.49 Å, 4 Cu at 3.02 Å and 4 La at 3.34 Å [distorted cuboctahedron]", "Ir2": "5 Ga (1 at 2.52 and 4 at 2.54 Å) and 4 La at 3.26 Å", "Cu": "4 Ga at 2.49 Å, 4 Ir at 3.02 Å and 4 La at 3.34 Å [distorted cuboctahedron]", "Ga1 and Ga2": "4 Ir at 2.54 Å, 4 Ga at 3.02 Å and 4 La at 3.36 Å [distorted cuboctahedron]", "Ga3": "3 Ir (2 at 2.49 and 1 at 2.52 Å), 2 Cu at 2.49 Å and 4 La at 3.29 Å"}, "lowest_mixture_of_other_formulas": [{"formula": "La2Ir3Ga5", "space_group": "Ibam", "share_of_atoms": 0.625, "formation_energy_eV_per_atom": -0.831, "structure_is_from": "Alexandria"}, {"formula": "LaIr2Ga2", "space_group": "P4/nmm", "share_of_atoms": 0.188, "formation_energy_eV_per_atom": -0.823, "structure_is_from": "OQMD"}, {"formula": "LaIrCu4", "space_group": "Cmmm", "share_of_atoms": 0.15, "formation_energy_eV_per_atom": -0.301, "structure_is_by_analogy": true}, {"formula": "LaIrGa", "space_group": "Pnma", "share_of_atoms": 0.037, "formation_energy_eV_per_atom": -0.853, "structure_is_by_analogy": true}], "energy_above_that_mixture_meV_per_atom": 46}, "notes_on_the_results": {"notes": ["No lower state came from starting with parallel or opposed spins."]}, "run_times": {"relaxation_and_ground_state": ["The learned potential PET-MAD, first guess at the structure, which DFT may not use (10 atoms): 12 s on 4 vCPUs (AMD EPYC).", "r²SCAN single point, 9 runs (10 atoms): from 10 s (196 k-points, light settings) to 36 s (486 k-points) on 4 vCPUs, summing to 2.6 min.", "r²SCAN single point, 3 runs (20 atoms, spin-polarised, light settings): from 19 s (98 k-points) to 27 s (96 k-points) on 16 vCPUs (AMD EPYC), summing to 65 s.", "r²SCAN relaxation (10 atoms, 196 k-points, 5 steps): 22 s on 4 vCPUs (AMD EPYC).", "r²SCAN single point with band energies (10 atoms, 256 k-points, bands at 126 k-points): 16 s on 16 vCPUs (Intel Xeon).", "r²SCAN single point with density of states (10 atoms, 147 k-points, 1,176-point k-mesh for the density of states): 50 s on 4 vCPUs (Intel Xeon).", "r²SCAN+SOC single point with density of states (10 atoms, 147 k-points, 1,176-point k-mesh for the density of states): 51 s on 16 vCPUs (AMD EPYC).", "Together these used 51 vCPU-minutes."]}}